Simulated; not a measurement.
{"subject": "Diffusion of one Ta adatom on bare NiSi(010), in the setting Pnma, whose b is the shortest axis", "series": ["Adatoms on bare NiSi(010), in the setting Pnma, whose b is the shortest axis, in which the adatom changes", "Ta adatoms on bare faces of compounds and semiconductors, in which the substrate changes"], "substrate": "The cell has Ni₄₀Si₄₀ and one adatom, in 10.18 × 11.09 Å at 90°, and is 22.1 Å high. The slab was cut from the bulk crystal, with 5 atomic layers. The lowest 2 are held at the bulk's places. Its lattice constants are r²SCAN+rVV10's. This five-layer slab takes a (1×2) distortion of up to 0.5 Å, which is calculated and not a measured one, and an adsorbate can change it. So a structure in which the slab's atoms have moved far can count some of that gain as binding. The clean slab was relaxed in each semilocal method, also from one random shake, which found nothing lower by over 0.02 eV.", "method": {"r²SCAN+rVV10": "Plane-wave PAW in the DFT code, with a cutoff of 510 eV (the middle of a smooth one), 3 × 3 k-points centred on Γ, Gaussian smearing of 0.15 eV extrapolated to zero, and a dipole correction. Spin is collinear, with a free moment. Each site and saddle is converged to 0.03 eV/Å on DFT's own forces, and each saddle's DFT curvature along its path is negative or nearly zero, unless a doubt says otherwise. Forces had an SCF tolerance of 1e-6 eV an atom, which is looser than the default. Each energy had the default, and the program's search for lower electronic states.", "rev-vdW-DF2": "Converged in the same way in the same cell, with a cutoff of 420 eV. Its points began at r²SCAN+rVV10's, and it had no search of its own for other sites or paths.", "RPBE": "Converged in the same way in the same cell, with a cutoff of 420 eV. r²SCAN+rVV10's points didn't give its barriers, so it had a search of its own, from those paths.", "search": "The learned potential PET-OMat-S v1.0.0 and then PET-MAD-S v1.6.0, corrected to this case's 63 r²SCAN+rVV10 points, proposed the structures. From 25 unlike places it found 3 sites and traced 11 paths between sites. Exchange with the surface's atoms isn't covered. Every energy here is DFT's, but which sites a saddle joins, and the stability of each point in other directions, rest on that corrected potential.", "left_out": "The energies have no zero-point or thermal part, and no spin–orbit coupling. The cell is neutral, and the surface has no defects but those named."}, "known_errors": ["Against 87 measured barriers on flat faces, mostly of metals, r²SCAN+rVV10's median error is 26% (0.08 eV), more often too high than too low, which misses our mark of 20%. Between cases that share an adatom or a substrate and differ by over 0.1 eV, it has the right order in 169 of 186 pairs, with a mean error of 47% of the mean difference. The measurements have errors too, and those of different laboratories sometimes differ severalfold. Only 9 of them aren't on metals (Ge(001), Si(001), TiO2(110), graphene), and there the median error is 31% (0.09 eV), or 26% in PBEsol.", "Against 26 measured adsorption energies of metal atoms, nearly all on metals, r²SCAN+rVV10's median error is 26% (0.53 eV; always guessing the measured median gives 15%), and it binds too strongly in 21. That misses our mark of 10%.", "A harder search from other starts, begun on another potential, was made for 19 random cases of this sort (4 slower ones, on the less symmetric faces above all, had not ended, and may do worse). It changed 1 of 18 barriers by over 0.03 eV (+0.12 eV), and 3 more had a value in only one of the searches. Rearranged structures are only met by chance, and it met one over 0.1 eV below the usual search's lowest in 4 of those cases. In one its lowest site was 0.1 eV (3%) lower.", "Thicker or wider slabs of this sort weren't tried with an adatom."], "meanings": "An adsorption energy is from the clean slab and the free atom, and is negative where the atom binds. A barrier for hopping is the highest saddle on the lowest route that was found from the adatom's lowest site to a copy of it, less that site's energy. A structure counts as rearranged, and not as a site, if an atom of the slab has left its place, or if the adatom lies over 2 Å below where it would touch the slab from above (by covalent radii).", "doubts": ["Some of these results are doubtful; see the notes after them."], "energies_eV": {"barrier for hopping, in the easiest direction": {"r²SCAN+rVV10": 0.705, "rev-vdW-DF2": 0.626, "RPBE": 1.445}, "barrier for hopping, in any other direction": {"r²SCAN+rVV10": 2.363, "rev-vdW-DF2": 2.2}, "adsorption energy": {"r²SCAN+rVV10": -7.633, "rev-vdW-DF2": -7.551, "RPBE": -6.851}, "adsorption energy in the rearranged structure": {"r²SCAN+rVV10": -7.894}}, "not_found": ["RPBE has no barrier for hopping in any other direction, as its search found no stable site or no path for that."], "agreement_between_methods": ["The barrier for hopping spans 0.819 eV among these 3 methods, or 89% of their mean size.", "The adsorption energy spans 0.782 eV among these 3 methods, or 11% of their mean size.", "They agree on the sign of each energy that more than one of them gives."], "routes_in_r²SCAN+rVV10": {"barrier for hopping, in the easiest direction": "On the corrected potential the route has 4 moves, of 3.5, 0.1, 3.5 and 0.1 Å, and advances by (-5.1, 0.0) Å. A move of under 0.3 Å is the surface's own rearrangement, such as a dimer's flip. At its highest saddle it is mostly the surface's atoms that move.", "barrier for hopping, in any other direction": "On the corrected potential the route has 5 moves, of 3.4, 0.1, 3.9, 3.1 and 3.9 Å, and advances by (0.0, -11.1) Å. A move of under 0.3 Å is the surface's own rearrangement, such as a dimer's flip."}, "sites_and_saddles_in_r²SCAN+rVV10": {"lowest site": {"nearest_neighbours_A": "1 Si at 2.50, 1 Si at 2.51, 2 Si at 2.54, 1 Ni at 2.58, 1 Ni at 2.65, 1 Ni at 2.71, 1 Ni at 2.96", "height_over_the_clean_slab's_outermost_atom_A": 0.71, "most_displaced_atom_of_the_slab": "Ni, by 0.79 Å", "adatom's_Bader_charge_e": 0.99, "adatom's_Hirshfeld_moment_muB": 0.0, "change_in_the_work_function_eV": -0.21, "atoms_around_the_adatom_A": "Ta 0.00 0.00 0.00; Si -0.47 -0.77 -2.33; Si -2.45 0.00 -0.56; Si 2.47 -0.26 -0.52; Si 0.23 2.48 -0.53; Ni 1.06 -2.30 -0.47; Ni 1.12 0.92 -2.22; Ni -1.43 -2.17 -0.77; Ni -1.39 1.49 -2.15; Si 2.02 -2.44 -2.45"}, "saddle of the hop in the easiest direction": {"energy_over_the_lowest_site_eV": 0.705, "nearest_neighbours_A": "1 Ni at 2.36, 1 Si at 2.48, 1 Si at 2.49, 1 Ni at 2.56, 1 Si at 2.57", "height_over_the_clean_slab's_outermost_atom_A": 0.31, "most_displaced_atom_of_the_slab": "Si, by 1.43 Å, with its neighbours 1 Ni at 2.20, 1 Ni at 2.44, 1 Ta at 2.48 Å", "adatom's_Bader_charge_e": 1.04, "adatom's_Hirshfeld_moment_muB": 0.0, "change_in_the_work_function_eV": -0.01, "adatom's_rough_share_of_the_motion_along_the_path": 0.06, "atoms_around_the_adatom_A": "Ta 0.00 0.00 0.00; Ni 0.05 -0.88 -2.19; Si -2.29 0.91 0.22; Si 1.89 -1.63 -0.10; Ni -0.23 2.53 -0.34; Si 0.85 1.37 -2.00; Ni 0.00 -2.86 -0.44; Ni 2.27 1.80 -0.29; Ni -2.46 -0.19 -1.95; Ni 2.54 -0.20 -1.91; Si -1.66 -2.35 -1.88; Si -3.38 -1.45 -0.21; Si -0.96 0.44 -3.67; Si -1.64 3.13 -1.98; Ni -2.91 2.98 -0.21"}, "saddle of the hop in another direction": {"energy_over_the_lowest_site_eV": 2.363, "nearest_neighbours_A": "1 Si at 2.34, 1 Si at 2.39, 1 Ni at 2.59", "height_over_the_clean_slab's_outermost_atom_A": 1.38, "most_displaced_atom_of_the_slab": "Si, by 0.61 Å", "adatom's_Bader_charge_e": 0.45, "adatom's_Hirshfeld_moment_muB": 0.0, "change_in_the_work_function_eV": -0.61, "adatom's_rough_share_of_the_motion_along_the_path": 0.86, "atoms_around_the_adatom_A": "Ta 0.00 0.00 0.00; Si 1.56 0.99 -1.43; Si -1.54 -1.17 -1.40; Ni -0.41 2.20 -1.30; Ni -0.29 0.19 -2.92; Ni -0.47 -3.22 -1.45; Ni 2.10 -2.53 -1.40; Si 0.56 -1.96 -2.94; Ni 2.27 -0.47 -3.05; Si -1.96 1.73 -2.96; Si -3.77 0.82 -1.36; Ni 2.24 3.09 -1.54"}, "other site 1": {"energy_over_the_lowest_site_eV": 0.02, "nearest_neighbours_A": "2 Si at 2.49, 1 Si at 2.53, 1 Si at 2.58, 1 Ni at 2.60, 1 Ni at 2.61, 1 Ni at 2.86, 1 Ni at 2.87", "height_over_the_clean_slab's_outermost_atom_A": 0.7, "most_displaced_atom_of_the_slab": "Si, by 0.78 Å", "adatom's_Bader_charge_e": 0.99, "adatom's_Hirshfeld_moment_muB": 0.0, "change_in_the_work_function_eV": -0.22, "atoms_around_the_adatom_A": "Ta 0.00 0.00 0.00; Si -0.35 1.01 -2.25; Si -2.43 0.13 -0.55; Si 2.46 0.35 -0.49; Si 0.03 -2.54 -0.47; Ni 1.15 -0.87 -2.17; Ni 1.00 2.35 -0.54; Ni -1.32 -1.33 -2.16; Ni -1.47 2.37 -0.67; Si 2.07 2.48 -2.47"}, "rearranged structure": {"energy_over_the_lowest_site_eV": -0.261, "nearest_neighbours_A": "1 Ni at 2.43, 1 Si at 2.51, 1 Ni at 2.54, 1 Ni at 2.59, 1 Si at 2.63, 1 Si at 2.74, 1 Ni at 2.78", "height_over_the_clean_slab's_outermost_atom_A": 0.24, "most_displaced_atom_of_the_slab": "Si, by 1.82 Å, with its neighbours 1 Ni at 2.27, 1 Ta at 2.51 Å", "adatom's_Bader_charge_e": 1.18, "adatom's_Hirshfeld_moment_muB": 0.0, "change_in_the_work_function_eV": -0.15, "atoms_around_the_adatom_A": "Ta 0.00 0.00 0.00; Ni 0.85 0.74 -2.15; Si -1.79 -1.77 -0.05; Ni -1.68 0.05 -1.91; Ni 0.65 -2.49 -0.26; Si -2.25 1.37 0.07; Si 2.51 1.09 -0.16; Ni 0.79 2.64 -0.34; Si 1.64 -1.39 -1.89; Si -0.84 2.24 -1.83; Ni 3.25 -1.65 -0.30; Si -0.15 -0.64 -3.60; Si -0.72 -3.36 -1.79; Ni 3.38 0.07 -2.11; Ni -1.86 3.60 -0.23; Si -3.46 -1.33 -1.93"}}, "in_the_other_searches": {"RPBE": {"lowest site": {"nearest_neighbours_A": "2 Si at 2.52, 1 Si at 2.56, 1 Si at 2.57, 1 Ni at 2.58, 1 Ni at 2.69, 1 Ni at 2.83, 1 Ni at 2.98", "size_of_the_adatom's_moment_muB": 0.0}, "saddle of the easiest hop": {"nearest_neighbours_A": "1 Ni at 2.37, 1 Si at 2.45, 1 Si at 2.54, 1 Ni at 2.57, 2 Si at 2.77, 1 Ni at 2.82", "size_of_the_adatom's_moment_muB": 0.0}}}, "clean_surface": {"work_function_eV": {"r²SCAN+rVV10": 4.83, "rev-vdW-DF2": 4.97, "RPBE": 4.65}, "top_layer's_d_band_centre_from_the_Fermi_level_eV": {"r²SCAN+rVV10": {"Ni": -1.93}}}, "free_atom": {"moment_muB": {"r²SCAN+rVV10": 3.0, "rev-vdW-DF2": 3.0, "RPBE": 3.0}}, "notes_on_the_results": {"doubts": ["In r²SCAN+rVV10 another search's lowest site relaxed into a rearranged structure, 0.16 eV under its own. So its barriers are those of a metastable adatom.", "In rev-vdW-DF2 another search's lowest site relaxed into a rearranged structure, 0.14 eV under its own. So its barriers are those of a metastable adatom.", "r²SCAN+rVV10 converged on a lower minimum than the one given, which the search's last paths don't include, so it may have missed a lower site.", "RPBE converged on a lower saddle than the one given, which the search's last paths don't include, so it may have missed a lower route.", "The search met a structure in which the atom has gone beneath the surface, or displaced or reacted with its atoms, and which is 0.26 eV lower in r²SCAN+rVV10 and 0.12 eV lower in RPBE. So any barriers are those of a metastable adatom, and the barrier to that structure, which wasn't calculated, may be lower.", "In r²SCAN+rVV10 a path between sites that is lower than the hop leads down into a rearranged structure, on the corrected potential. It wasn't counted as a hop, so the atom may well sink or react before it hops, and no rates are given.", "At the saddle of the hop in the easiest direction an atom far from the adatom has moved by 0.5 Å, so its energy probably depends on the cell's size.", "At the saddle of the hop in another direction an atom far from the adatom has moved by 0.6 Å, so its energy probably depends on the cell's size.", "At the rearranged structure an atom far from the adatom has moved by 0.6 Å, so its energy probably depends on the cell's size."]}, "run_times": ["r²SCAN+rVV10 relaxation of a clean slab (80 atoms): 416 s on 16 vCPUs (AMD EPYC).", "search for sites and paths on the learned potential PET-OMat-S v1.0.0 (81 atoms): 519 s on 8 vCPUs (AMD EPYC).", "r²SCAN+rVV10 single points that steer the search in the DFT code, 17 runs (81 atoms): 92 to 540 s each on 16 vCPUs (AMD EPYC, AMD EPYC 9755, Intel Xeon, Intel Xeon 6975P-C, Intel Xeon Platinum 8488C).", "search for sites and paths on the learned potential PET-MAD-S v1.6.0, corrected to the DFT points so far, 9 runs (81 atoms): 205 to 3,522 s each on 8 vCPUs (AMD EPYC, Intel Xeon).", "search for sites and paths on the learned potential PET-MAD-S v1.6.0, corrected to the DFT points so far (81 atoms): 1,273 s on 16 vCPUs (AMD EPYC).", "r²SCAN+rVV10 points that settle a minimum, and its search for lower states, in the DFT code, 4 runs (81 atoms): 647 to 1,594 s each on 16 vCPUs (AMD EPYC, Intel Xeon, Intel Xeon 6975P-C).", "r²SCAN+rVV10 points that settle a saddle, and its search for lower states, in the DFT code, 4 runs (81 atoms): 811 to 4,575 s each on 16 vCPUs (AMD EPYC, Intel Xeon, Intel Xeon Platinum 8488C).", "r²SCAN+rVV10 single point of a clean slab, with the search for lower states, in the DFT code (80 atoms): 361 s on 16 vCPUs (AMD EPYC).", "r²SCAN+rVV10 states of a free atom in the DFT code (1 atoms): 64 s on 8 vCPUs (AMD EPYC).", "r²SCAN+rVV10 single points for the adatom's vibrations in the DFT code, 2 runs (81 atoms): 524 to 761 s each on 16 vCPUs (Intel Xeon).", "rev-vdW-DF2 relaxation of a clean slab, 2 runs (80 atoms): 69 to 359 s each on 16 vCPUs (AMD EPYC).", "rev-vdW-DF2 single point of a clean slab, with the search for lower states, in the DFT code (80 atoms): 268 s on 16 vCPUs (AMD EPYC).", "rev-vdW-DF2 states of a free atom in the DFT code (1 atoms): 31 s on 8 vCPUs (AMD EPYC).", "rev-vdW-DF2 points that settle a minimum, and its search for lower states, in the DFT code, 2 runs (81 atoms): 341 to 753 s each on 16 vCPUs (AMD EPYC, Intel Xeon).", "rev-vdW-DF2 points that settle a saddle, and its search for lower states, in the DFT code, 2 runs (81 atoms): 455 to 694 s each on 16 vCPUs (AMD EPYC).", "RPBE relaxation of a clean slab, 2 runs (80 atoms): 72 to 284 s each on 16 vCPUs (AMD EPYC).", "RPBE single point of a clean slab, with the search for lower states, in the DFT code (80 atoms): 242 s on 16 vCPUs (AMD EPYC).", "RPBE states of a free atom in the DFT code (1 atoms): 17 s on 8 vCPUs (AMD EPYC).", "RPBE points that settle a minimum, and its search for lower states, in the DFT code, 4 runs (81 atoms): 294 to 551 s each on 16 vCPUs (AMD EPYC, Intel Xeon).", "RPBE points that settle a saddle, and its search for lower states, in the DFT code, 4 runs (81 atoms): 249 to 586 s each on 16 vCPUs (AMD EPYC).", "RPBE single points that steer the search in the DFT code, 4 runs (81 atoms): 42 to 451 s each on 16 vCPUs (AMD EPYC, Intel Xeon).", "r²SCAN+rVV10 points that settle a minimum, and its search for lower states, in the DFT code (81 atoms): 48 s on one H100.", "rev-vdW-DF2 points that settle a minimum, and its search for lower states, in the DFT code (81 atoms): 73 s on one H100."]}